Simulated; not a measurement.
{"material": "P6₃/mmc Ta₂GaC(0001) on R32 Ni₃S₂(10-11)", "family": "joints between two conductors", "design": {"substrate": "Ni3S2", "film": "Ta2GaC", "fit": 1}, "method": "One abrupt interface between two stoichiometric slabs in vacuum, at 0 K, with the film strained to the substrate. Indices are on the axes of each space group's standard setting. Each crystal was relaxed beforehand in r²SCAN+rVV10 in VASP. The learned potential PET-MAD ranked its faces and endings, and with D3 chose the arrangement, and but for magnetic metals and some other magnets set the film's thinning and inner displacements and each slab's far face, which DFT holds as they are. r²SCAN+rVV10 in our DFT code (PAW, 480 eV, dipole correction) relaxed up to 6 Å on each side of the interface, and the same atoms of each slab alone, for up to three pairs of endings. The values are those of the pair with the highest work of separation less the cost of its two cuts, which is the potential's less what the bare slabs gain in DFT.", "check_against_measurements": {"summary": "The works were compared with published values for 30 pairs. The 6 pairs of solid elements, whose values rest on estimated surface energies, were 0.27 J/m² off (root mean square), but the 24 of a metal on a carbide, nitride or boride, mostly measured as liquid drops and then raised by 28% (the median by which the solid metals' calculated surface energies exceed their liquids' measured surface tensions), were 1.3 J/m² too high on average, and their differences hardly beat predicting none (1.15 against 1.26 J/m²). The work functions of 41 faces, nearly all of elements, were 0.31 eV off, and 0.11 eV too low on average. Works between other compounds, and the distance, are unchecked. About a fifth of the library was added after this comparison: most of its magnets, ordered alloys and semimetals, every crystal of over 24 atoms, and those with Pr, Nd or a noble gas.", "properties": {"work of separation": {"bar": "missed, with an error in a change of 1.18 J/m², against a bar of 0.45 and 1.44 for predicting no change", "least_change_taken_as_resolved": "1.45 J/m²"}, "contact potential": {"bar": "missed, with an error in a change of 0.41 eV, against a bar of 0.30 and 0.82 for predicting no change", "least_change_taken_as_resolved": "0.45 eV"}}}, "warnings": ["Nothing tests how far the two crystals would react in time, or whether this interface could be grown. Other faces, endings or oxygen contents can give very different values."], "substrate": {"formula": "Ni3S2", "space_group": "R32", "lattice_lengths_A": [5.659, 5.659, 7.032], "face": "(10-11)", "cells_in_the_ending": 1, "outer_planes_before_relaxing": "NiS, Ni at 1.0 Å, NiS at 2.0 Å", "on_the_relaxed_bare_face": "each element's outermost atom lies at a depth of 0.0 Å for S and 0.1 Å for Ni", "bare_work_function_eV": 4.7}, "film": {"formula": "Ta2GaC", "space_group": "P6_3/mmc", "lattice_lengths_A": [3.097, 3.097, 13.534], "face": "(0001)", "cells_in_the_ending": 1, "outer_planes_before_relaxing": "Ta, C at 1.2 Å, Ta at 2.5 Å", "on_the_relaxed_bare_face": "each element's outermost atom lies at a depth of 0.0 Å for Ta, 1.2 Å for C and 4.6 Å for Ga", "note": "The lattice lengths are the unstrained crystal's, and the bare levels the strained film's.", "bare_work_function_eV": 5.11}, "fit": "12 cells of Ta₂GaC(0001) on 6 of Ni₃S₂(10-11), with [11-20] along [11-2-3], in 97.0 Å² and 186 atoms; the film is strained by +1.7% and −4.2% in the plane and +1.2% along its normal", "values": {"work_of_separation_J_per_m2": 3.53, "shortest_distance_across_A": 2.39, "contact_potential_eV": 0.41}, "standard_errors": {}, "definitions": {"work_of_separation_J_per_m2": "The energy to part the interface into two relaxed slabs, with the film still strained.", "shortest_distance_across_A": "The shortest distance between an atom of the substrate and one of the film.", "contact_potential_eV": "The film's work function less the substrate's, on the bare faces that join."}, "search": ["the learned potential PET-MAD, with D3's dispersion, relaxed 32 placings of 2 pairs of endings, and has a work of separation of 3.80 J/m² for this one", "Ni₃S₂ ends, before relaxing and in one cell of its face, in NiS, Ni at 1.0 Å, NiS at 2.0 Å", "Ta₂GaC ends, before relaxing and in one cell of its face, in Ta, C at 1.2 Å, Ta at 2.5 Å"], "other_endings": [], "bonding": "shortest distance across 2.39 Å (Ta–S, the film's atom first); contacts within 1.17 times their covalent radii and 0.7 Å of both atoms' shortest: Ta–S 13.4 per nm² at 2.39–3.00 Å, Ta–Ni 20.6 per nm² at 2.39–3.22 Å", "structure": {"cell_A": [[4.099, 8.042, 0.0], [-7.965, 8.042, 0.0], [0.0, 0.0, 38.4]], "symbols": "Ni S Ni S Ni Ni S Ni S Ni Ni S Ni S Ni Ni S Ni S Ni Ni S Ni S Ni Ni S Ni S Ni Ni S Ni S Ni Ni S Ni S Ni Ni S Ni S Ni Ni S Ni S Ni Ni S Ni S Ni Ni S Ni S Ni Ni S Ni S Ni Ni S Ni S Ni Ni S Ni S Ni Ni S Ni S Ni Ni S Ni S Ni Ni S Ni S Ni Ga Ta C Ta Ga Ta C Ta Ga Ta C Ta Ga Ta C Ta Ga Ta C Ta Ga Ta C Ta Ga Ta C Ta Ga Ta C Ta Ga Ta C Ta Ga Ta C Ta Ga Ta C Ta Ga Ta C Ta Ga Ta C Ta Ga Ta C Ta Ga Ta C Ta Ga Ta C Ta Ga Ta C Ta Ga Ta C Ta Ga Ta C Ta Ga Ta C Ta Ga Ta C Ta Ga Ta C Ta Ga Ta C Ta Ga Ta C Ta", "substrate_atoms": 90, "positions_from_the_learned_potential_A": [[-0.97, 4.24, 7.48], [-2.97, 5.07, 7.35], [-2.88, 7.09, 8.34], [-0.86, 7.12, 9.37], [-3.86, 5.13, 9.44], [-0.93, 4.07, 11.37], [-2.92, 5.06, 11.42], [-2.89, 7.05, 12.39], [-0.89, 7.05, 13.34], [-3.96, 5.04, 13.42], [-0.99, 3.97, 15.42], [-3.01, 4.87, 15.4], [-3.05, 6.96, 16.18], [-1.12, 6.94, 17.09], [-0.06, 5.16, 17.47], [-0.93, 8.26, 7.48], [-2.93, 9.09, 7.35], [-2.85, 11.11, 8.34], [-0.82, 11.14, 9.37], [-3.82, 9.15, 9.44], [-0.89, 8.09, 11.37], [-2.88, 9.08, 11.42], [-2.85, 11.08, 12.39], [-0.86, 11.07, 13.38], [-3.92, 9.11, 13.39], [-1.01, 8.08, 15.24], [-3.01, 9.08, 15.4], [-2.94, 10.99, 16.69], [-0.96, 11.0, 17.52], [-0.34, 8.9, 17.47], [-0.89, 12.28, 7.48], [-2.89, 13.11, 7.35], [-6.91, 7.09, 8.34], [-4.88, 7.12, 9.37], [-3.78, 13.17, 9.44], [-0.85, 12.11, 11.37], [-2.84, 13.11, 11.42], [-6.91, 7.05, 12.39], [-4.92, 7.06, 13.35], [-3.88, 13.1, 13.42], [-0.92, 11.96, 15.41], [-2.91, 12.95, 15.39], [-2.79, 14.94, 16.24], [-5.02, 6.9, 17.25], [-3.99, 5.02, 17.42], [-4.95, 8.26, 7.48], [-6.95, 9.09, 7.35], [1.1, 3.07, 8.34], [-4.84, 11.14, 9.37], [0.12, 1.11, 9.44], [-4.91, 8.09, 11.37], [-6.9, 9.08, 11.42], [1.09, 3.03, 12.39], [-4.89, 11.11, 13.39], [0.02, 1.07, 13.41], [-5.03, 8.09, 15.29], [-6.95, 9.16, 15.4], [1.02, 3.02, 16.78], [-4.93, 11.05, 17.55], [-4.08, 8.89, 17.45], [-4.91, 12.28, 7.48], [1.05, 5.07, 7.35], [1.14, 7.09, 8.34], [3.16, 7.12, 9.37], [0.16, 5.13, 9.44], [-4.87, 12.11, 11.37], [1.11, 5.06, 11.42], [1.13, 7.05, 12.39], [3.13, 7.09, 13.4], [0.08, 5.05, 13.44], [-4.96, 12.06, 15.44], [1.04, 4.99, 15.47], [1.06, 7.06, 16.48], [3.14, 7.2, 17.38], [-3.96, 13.26, 17.44], [3.09, 8.26, 7.48], [1.09, 9.09, 7.35], [-2.92, 3.07, 8.34], [-0.9, 3.1, 9.37], [0.2, 9.15, 9.44], [3.13, 8.09, 11.37], [1.14, 9.08, 11.42], [-2.93, 3.03, 12.39], [-0.94, 3.06, 13.39], [0.14, 9.11, 13.41], [3.11, 8.1, 15.42], [1.05, 9.05, 15.47], [1.11, 10.89, 16.8], [-1.01, 3.13, 17.64], [-7.45, 8.8, 17.55], [-2.47, 6.02, 31.05], [-2.38, 4.23, 28.9], [-0.9, 5.13, 27.64], [-2.45, 6.03, 26.36], [-2.3, 4.27, 24.2], [-2.45, 6.06, 22.0], [-0.91, 5.13, 20.78], [-2.37, 4.24, 19.46], [-4.12, 8.7, 31.05], [-4.03, 6.91, 28.9], [-2.55, 7.81, 27.64], [-4.1, 8.71, 26.36], [-3.95, 6.95, 24.2], [-4.11, 8.69, 22.01], [-2.55, 7.83, 20.72], [-4.05, 6.89, 19.44], [-5.77, 11.38, 31.05], [-5.68, 9.59, 28.9], [-4.2, 10.49, 27.64], [-5.74, 11.39, 26.36], [-5.6, 9.64, 24.2], [-5.75, 11.36, 22.06], [-4.19, 10.44, 20.78], [-5.7, 9.62, 19.46], [0.54, 6.02, 31.05], [0.64, 4.23, 28.9], [2.11, 5.13, 27.64], [0.57, 6.03, 26.36], [0.71, 4.27, 24.2], [0.56, 6.05, 22.04], [2.1, 5.14, 20.79], [0.62, 4.21, 19.61], [0.26, 11.38, 31.05], [0.36, 9.59, 28.9], [-2.27, 2.45, 27.64], [0.29, 11.39, 26.36], [0.43, 9.64, 24.2], [0.29, 11.42, 22.06], [-2.26, 2.5, 20.82], [0.37, 9.64, 19.62], [-5.49, 6.02, 31.05], [-1.29, 12.27, 28.9], [-3.92, 5.13, 27.64], [-5.46, 6.03, 26.36], [-1.22, 12.32, 24.2], [-5.47, 6.06, 22.02], [-3.93, 5.13, 20.78], [-1.3, 12.27, 19.54], [-7.14, 8.7, 31.05], [-2.94, 14.95, 28.9], [-5.57, 7.81, 27.64], [-7.11, 8.71, 26.36], [-2.87, 15.0, 24.2], [-7.11, 8.67, 22.0], [-5.58, 7.8, 20.68], [-2.99, 14.94, 19.42], [-0.82, 3.34, 31.05], [-0.73, 1.55, 28.9], [0.75, 2.45, 27.64], [-0.8, 3.35, 26.36], [-0.66, 1.59, 24.2], [-0.8, 3.36, 22.08], [0.73, 2.42, 20.8], [-0.74, 1.57, 19.56], [-1.11, 8.7, 31.05], [-1.01, 6.91, 28.9], [0.47, 7.81, 27.64], [-1.08, 8.71, 26.36], [-0.94, 6.95, 24.2], [-1.09, 8.71, 22.04], [0.46, 7.82, 20.77], [-0.99, 6.93, 19.47], [-2.76, 11.38, 31.05], [-2.66, 9.59, 28.9], [-1.18, 10.49, 27.64], [-2.73, 11.39, 26.36], [-2.59, 9.64, 24.2], [-2.73, 11.38, 22.05], [-1.19, 10.51, 20.8], [-2.64, 9.59, 19.49], [-4.41, 14.06, 31.05], [-4.31, 12.27, 28.9], [-2.83, 13.17, 27.64], [-4.38, 14.07, 26.36], [-4.24, 12.32, 24.2], [-4.39, 14.08, 22.03], [-2.84, 13.18, 20.8], [-4.33, 12.22, 19.64], [1.91, 8.7, 31.05], [2.01, 6.91, 28.9], [3.48, 7.81, 27.64], [1.94, 8.71, 26.36], [2.08, 6.95, 24.2], [1.96, 8.7, 22.03], [3.47, 7.77, 20.71], [1.97, 6.87, 19.43]], "relaxed_positions_A": [[-0.97, 4.24, 7.48], [-2.97, 5.07, 7.35], [-2.88, 7.09, 8.34], [-0.86, 7.12, 9.37], [-3.86, 5.13, 9.44], [-0.93, 4.07, 11.37], [-2.92, 5.06, 11.42], [-2.89, 7.05, 12.39], [-0.88, 7.05, 13.35], [-3.95, 5.04, 13.43], [-0.99, 3.98, 15.45], [-3.0, 4.92, 15.41], [-3.03, 6.98, 16.29], [-1.08, 6.98, 17.12], [-0.09, 5.15, 17.49], [-0.93, 8.26, 7.48], [-2.93, 9.09, 7.35], [-2.85, 11.11, 8.34], [-0.82, 11.14, 9.37], [-3.82, 9.15, 9.44], [-0.89, 8.09, 11.37], [-2.88, 9.08, 11.42], [-2.85, 11.08, 12.39], [-0.86, 11.07, 13.38], [-3.91, 9.11, 13.39], [-0.99, 8.08, 15.28], [-3.0, 9.07, 15.42], [-2.89, 10.96, 16.63], [-0.91, 10.98, 17.51], [-0.12, 8.9, 17.45], [-0.89, 12.28, 7.48], [-2.89, 13.11, 7.35], [-6.91, 7.09, 8.34], [-4.88, 7.12, 9.37], [-3.78, 13.17, 9.44], [-0.85, 12.11, 11.37], [-2.84, 13.11, 11.42], [-6.91, 7.05, 12.39], [-4.91, 7.06, 13.37], [-3.87, 13.09, 13.41], [-0.91, 11.99, 15.43], [-2.88, 13.0, 15.38], [-2.81, 15.01, 16.34], [-5.04, 6.97, 17.3], [-3.99, 5.05, 17.45], [-4.95, 8.26, 7.48], [-6.95, 9.09, 7.35], [1.1, 3.07, 8.34], [-4.84, 11.14, 9.37], [0.12, 1.11, 9.44], [-4.91, 8.09, 11.37], [-6.9, 9.08, 11.42], [1.09, 3.03, 12.39], [-4.88, 11.1, 13.39], [0.04, 1.07, 13.42], [-5.01, 8.11, 15.34], [-6.95, 9.15, 15.42], [1.06, 3.06, 16.76], [-4.87, 11.08, 17.52], [-4.03, 8.94, 17.52], [-4.91, 12.28, 7.48], [1.05, 5.07, 7.35], [1.14, 7.09, 8.34], [3.16, 7.12, 9.37], [0.16, 5.13, 9.44], [-4.87, 12.11, 11.37], [1.11, 5.06, 11.42], [1.13, 7.05, 12.39], [3.14, 7.09, 13.39], [0.09, 5.05, 13.45], [-4.92, 12.06, 15.44], [1.05, 4.99, 15.47], [1.09, 7.02, 16.47], [3.15, 7.1, 17.34], [-3.84, 13.17, 17.44], [3.09, 8.26, 7.48], [1.09, 9.09, 7.35], [-2.92, 3.07, 8.34], [-0.9, 3.1, 9.37], [0.2, 9.15, 9.44], [3.13, 8.09, 11.37], [1.14, 9.08, 11.42], [-2.93, 3.03, 12.39], [-0.94, 3.06, 13.4], [0.15, 9.1, 13.41], [3.11, 8.12, 15.41], [1.07, 9.06, 15.46], [1.15, 10.97, 16.74], [-0.98, 3.12, 17.63], [-7.65, 8.9, 17.56], [-2.47, 6.06, 31.09], [-2.37, 4.27, 28.93], [-0.9, 5.17, 27.67], [-2.44, 6.07, 26.4], [-2.3, 4.31, 24.23], [-2.44, 6.1, 22.03], [-0.9, 5.17, 20.8], [-2.36, 4.27, 19.52], [-4.12, 8.74, 31.09], [-4.02, 6.95, 28.93], [-2.55, 7.85, 27.67], [-4.09, 8.75, 26.4], [-3.95, 6.99, 24.23], [-4.09, 8.74, 22.01], [-2.54, 7.87, 20.75], [-4.02, 6.91, 19.48], [-5.77, 11.42, 31.09], [-5.67, 9.63, 28.93], [-4.2, 10.53, 27.67], [-5.74, 11.43, 26.4], [-5.6, 9.67, 24.23], [-5.73, 11.41, 22.09], [-4.19, 10.49, 20.8], [-5.69, 9.67, 19.49], [0.55, 6.06, 31.09], [0.64, 4.27, 28.93], [2.12, 5.17, 27.67], [0.57, 6.07, 26.4], [0.71, 4.31, 24.23], [0.57, 6.09, 22.04], [2.11, 5.19, 20.8], [0.64, 4.24, 19.65], [0.26, 11.42, 31.09], [0.36, 9.63, 28.93], [-2.27, 2.49, 27.67], [0.29, 11.43, 26.4], [0.43, 9.67, 24.23], [0.28, 11.47, 22.08], [-2.27, 2.54, 20.86], [0.38, 9.66, 19.66], [-5.49, 6.06, 31.09], [-1.29, 12.31, 28.93], [-3.92, 5.17, 27.67], [-5.46, 6.07, 26.4], [-1.22, 12.35, 24.23], [-5.46, 6.1, 22.03], [-3.92, 5.17, 20.8], [-1.28, 12.3, 19.55], [-7.14, 8.74, 31.09], [-2.94, 14.99, 28.93], [-5.56, 7.85, 27.67], [-7.11, 8.75, 26.4], [-2.87, 15.03, 24.23], [-7.1, 8.74, 22.02], [-5.57, 7.85, 20.69], [-2.96, 14.97, 19.44], [-0.82, 3.38, 31.09], [-0.73, 1.59, 28.93], [0.75, 2.49, 27.67], [-0.79, 3.39, 26.4], [-0.65, 1.63, 24.23], [-0.8, 3.4, 22.1], [0.74, 2.48, 20.84], [-0.75, 1.6, 19.64], [-1.1, 8.74, 31.09], [-1.01, 6.95, 28.93], [0.47, 7.85, 27.67], [-1.08, 8.75, 26.4], [-0.94, 6.99, 24.23], [-1.09, 8.76, 22.07], [0.46, 7.87, 20.81], [-0.98, 6.97, 19.51], [-2.75, 11.42, 31.09], [-2.66, 9.63, 28.93], [-1.18, 10.53, 27.67], [-2.73, 11.43, 26.4], [-2.59, 9.67, 24.23], [-2.73, 11.45, 22.08], [-1.18, 10.55, 20.83], [-2.63, 9.63, 19.55], [-4.4, 14.1, 31.09], [-4.31, 12.31, 28.93], [-2.83, 13.21, 27.67], [-4.38, 14.11, 26.4], [-4.24, 12.35, 24.23], [-4.38, 14.13, 22.03], [-2.83, 13.22, 20.8], [-4.32, 12.28, 19.66], [1.91, 8.74, 31.09], [2.01, 6.95, 28.93], [3.48, 7.85, 27.67], [1.94, 8.75, 26.4], [2.08, 6.99, 24.23], [1.94, 8.75, 22.08], [3.48, 7.82, 20.76], [1.98, 6.97, 19.48]], "largest_force_eV_per_A": 0.063}, "run_times": ["structure search with the learned potential PET-MAD and D3 (186 atoms): 231 s on 16 vCPUs (AMD EPYC).", "r²SCAN+rVV10 relaxation of a slab in our DFT code, 3 runs (90 to 186 atoms): 136 to 624 s each on 16 vCPUs (Intel Xeon).", "r²SCAN+rVV10 single point of a slab in our DFT code (186 atoms): 240 s on 60 vCPUs (Intel Xeon).", "r²SCAN+rVV10 single point of a slab in our DFT code, 2 runs (90 to 96 atoms): 158 to 307 s each on 16 vCPUs (Intel Xeon)."]}